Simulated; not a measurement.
{"what": "the Hf 4f, Ta 4f and O 1s XPS lines at a defect", "defect": "a vacancy of O", "place": "2.1 Å from the electrode's outer plane at interface 1", "stack": "monoclinic HfO₂(001) between TaC(001) electrodes", "series": ["XPS lines: A vacancy of O at the interface, for monoclinic HfO₂ between electrodes, by the electrode"], "model": "The clean cell has 310 atoms and an area of 132 Å², with sides of 11.5 and 11.6 Å. It repeats the electrode and the oxide with no vacuum, so it's a shorted capacitor with two interfaces, whose outer planes of metal are 19.3 Å apart. The electrode is 5 atomic planes of rock-salt TaC(001). It's strained by +1.8% and +0.5% in the plane, to fit the oxide, which has r²SCAN's lattice. The oxide has its exact formula, with no further oxygen for the electrode. From interface 1 to 2, its planes of 10 cations have 13, 17, 20, 20, 20, 18 and 12 O atoms before, between and after them. The electrode has drawn O outwards, so that the oxide's outer layers are rebuilt and have O vacancies of their own. The learned potential PET-MAD annealed its faces from 2200 K, with springs that kept the electrode whole and the layers from mixing. r²SCAN took the lowest of 2 such stacks, tried 14 local disturbances on it (none of the last round lowered it by over 0.06 eV), and relaxed its atoms and period. It is one model, and a real interface has many structures. ", "method": "XPS binding energies by ΔSCF in VASP 6.6.1, with plane waves to 420 eV and PAW potentials, in the meta-GGA r²SCAN, the meta-GGA LAK and the GGA PBEsol, each self-consistent. A binding energy is the total energy with one core electron taken from one atom, less the ground state's, with the atoms held. The valence electrons relax about the hole. The hole is spherical and has no spin, and the other core electrons are frozen, so there are no multiplets, spin–orbit splittings, satellites or widths. The structures were relaxed beforehand in our DFT code's r²SCAN. The runs have the one k-point (¼, ¼, 0), 0.2 eV of Gaussian smearing and no spin. The electron goes to the Fermi level, so the cell stays neutral. The hole's periodic images are removed by this study's own model of a Gaussian charge between grounded plates, with the oxide's calculated optical permittivity. The metal's electrons screen the hole, partly on its own atom, whose gain is counted in the bands within about 1 eV of the Fermi level. Holes are made only in the metal and within about 5.5 Å of it, since in so small a cell a further one and its images can pull the oxide's conduction band down to the Fermi level. The defect has the lowest form that a search found near its site, from starts that were built by rule or proposed by learned potentials. It's named as it was built, and its bonds show what it became. Only a few of the added and near atoms have a hole. Most near ones were picked for a bond to an added atom or for the largest change of their potential in our DFT code, so they aren't typical. The Fermi level sets its charge. Its own images are removed by that model too, with the static permittivity and a charge that is fitted to the far atoms' levels. The PAW files are C, Hf_sv_GW, O and Ta_sv_GW. Where mixing didn't settle, a run went on by direct minimisation, and any error from FEXCP is that first try's.", "known_errors": "Against measurements, this study's HSE06 values (r²SCAN's at metals) were off on average by 0.32 eV (28.4%) in 55 shifts of atoms at interfaces or defects (with the right sign in 50 of the 51 of 0.3 eV or more), 0.33 eV (12.1%) in 16 shifts between layers (with the right sign in 16 of the 16 of 0.3 eV or more) and 0.42 eV (42% of a typical shift of 1 eV) in 38 lines counted from another element's or from a metal's Fermi level. Our marks are 25% with nine right signs in ten for each of the first two groups, and 0.5 eV for the third. By those, the first misses. Without GeO₂'s values, whose miss led us to change Ge's PAW file, the first group was 0.29 eV (26.6%) off, and the first misses. 49 more measured values have no calculated one. A measured peak's assignment to a bonding is itself often inferred, and some were measured on another shell, as Ga's and Ge's 3d. Of the shifts in the first two groups, O's 12 were 0.50 eV (32.1%) off. As a test of the frozen core, HSE06's shifts between gas molecules were set against all-electron ΔSCF in PySCF: Hf 4f was, on average over 3 shifts, 0.29 eV (21%) too large; Ta 4f was, in one shift, 0.02 eV (1%) too small; O 1s was, on average over 15 shifts, 0.02 eV (1%) off. The oxide's binding energies include this model's interface dipole, and are probably too high: against 18 measurements, such stacks' barriers for electrons in our DFT code's HSE06 were 0.8 eV off on average (25%) with oxidised interfaces and 1.3 eV (42%) with stoichiometric ones, mostly too low. In r²SCAN, in two stacks on Ru, a 4 × 4 mesh of k-points lowered the metal's line by 0.12 to 0.13 eV, which can be most of a metal atom's shift, and six of the oxide's by up to 0.06 eV (6% of a shift of 1 eV). In four stacks, twice the area moved eight of the oxide's lines by −0.07 to +0.12 eV. It raised most those whose hole draws part of an electron into the oxide, as happens where the barrier is low. ", "notes": ["With the defect, Hf142 lies 2.1 Å from its own site in the clean stack.", "The electrode has drawn O outwards, so that the oxide's outer layers are rebuilt and have O vacancies of their own. ", "No value is given where the hole and its periodic images pull an empty level of the oxide down to the Fermi level, and so draw electrons from the metal, which sudden photoemission need not do. That is so in r²SCAN, LAK and PBEsol for Hf267 in the clean stack and Hf150 in the clean stack.", "A hole within 3.5 Å of the metal can take much of an electron from it. Its value is then that of this well-screened state, which lies up to about 1 eV under the poorly screened one, may hold only part of the line's intensity, and doesn't count in a mean line. That is so in r²SCAN, LAK and PBEsol for Hf295 in the clean stack and Hf142 in the clean stack, and in r²SCAN and PBEsol for Hf142 with the defect."], "conventions": "A shift is positive where the binding energy is higher, and counts from a layer's mean line in the clean stack: Hf 4f and O 1s from that of the monoclinic HfO₂(001) and Ta 4f from that of the electrode. A mean line is that of the layer's regular inner atoms, with their mean initial state and the mean screening of up to three of them. In the oxide they are those 3 to 5.5 Å from the metal, which screens them more than it would a thick film, and so unevenly that this zero is uncertain by a few tenths of an eV. A shift's initial-state part is that of the core's Kohn–Sham level in the ground state, and its final-state part is the rest, which comes from how the hole is screened. Each binding energy is calculated as a difference from the same line in a gas, and put on an absolute scale by the measured O 1s at 539.9 eV in H₂O (as given in Huang, J. Chem. Theory Comput., 20, 7990, 2024). A shift uses no measured value. Bader charges are our DFT code's, in r²SCAN, without the hole. Atoms keep their numbers in the clean stack. A depth counts from the plane that divides two layers, which an interface's own atoms can lie on either side of. Added atoms follow the last. A change is an atom's binding energy with the defect, less its own in the clean stack. Places in Å count from the defect's centre, with z across the layers.", "mean_lines_of_the_clean_stack": [{"line": "Ta 4f", "layer": "electrode", "inner_atoms": 13, "of_which_a_hole_counts_in_the_mean": 1, "shift_eV": "the zero", "Ta 4f binding energy from the Fermi level, less that of gaseous TaF₅ from the vacuum, eV": {"r²SCAN": -11.98, "LAK": -11.84, "PBEsol": -11.6}, "standard_deviation_of_their_initial_state_shifts_in_PBEsol_eV": 0.02}, {"line": "Hf 4f", "layer": "monoclinic HfO₂(001)", "inner_atoms": 14, "of_which_a_hole_counts_in_the_mean": 0, "shift_eV": "the zero", "standard_deviation_of_their_initial_state_shifts_in_PBEsol_eV": 0.35}, {"line": "O 1s", "layer": "monoclinic HfO₂(001)", "inner_atoms": 35, "of_which_a_hole_counts_in_the_mean": 3, "shift_eV": "the zero", "O 1s binding energy from the Fermi level, eV": {"r²SCAN": 531.59, "LAK": 531.61, "PBEsol": 531.56}, "standard_deviation_of_their_initial_state_shifts_in_PBEsol_eV": 0.29, "part of the line that is screening by the other layers, in the continuum model, eV": -0.23}], "the_same_atoms_in_the_clean_stack": [{"atom": "Hf142", "place": "2.5 Å into the monoclinic HfO₂(001) from the electrode's outer plane at interface 1", "bonds_angstrom": {"O133": 1.926, "O157": 2.048, "O152": 2.086, "O163": 2.277, "C111": 2.377}, "bader_charge": 2.54, "Hf 4f binding energy from the Fermi level, less that of gaseous HfF₄ from the vacuum, eV": {"r²SCAN": -8.75, "LAK": -8.65, "PBEsol": -8.7}, "its_gain_of_electrons_with_the_hole_in_r²SCAN": 0.71}, {"atom": "Ta123", "place": "in the electrode's outer plane at interface 1", "bonds_angstrom": {"C89": 2.148, "O133": 2.181, "C112": 2.239, "C111": 2.246, "C105": 2.264, "C120": 2.288}, "bader_charge": 2.05, "Ta 4f shift, eV": {"r²SCAN": -0.1, "LAK": -0.11, "PBEsol": -0.08}, "parts_of_PBEsol's_shift_eV": {"initial_state": -0.05, "final_state": -0.03}, "Ta 4f binding energy from the Fermi level, less that of gaseous TaF₅ from the vacuum, eV": {"r²SCAN": -12.08, "LAK": -11.96, "PBEsol": -11.68}}, {"atom": "O138", "place": "2.0 Å into the monoclinic HfO₂(001) from the electrode's outer plane at interface 1", "bonds_angstrom": {"Hf148": 2.089, "Hf144": 2.1, "Ta117": 2.101}, "bond_angles_degrees": [98, 101, 161], "bader_charge": -1.34, "O 1s shift, eV": {"r²SCAN": -1.0, "LAK": -1.05, "PBEsol": -0.88}, "parts_of_PBEsol's_shift_eV": {"initial_state": -0.4, "final_state": -0.48}, "O 1s binding energy from the Fermi level, eV": {"r²SCAN": 530.59, "LAK": 530.57, "PBEsol": 530.68}, "its_gain_of_electrons_with_the_hole_in_r²SCAN": -0.01}, {"atom": "O152", "place": "3.5 Å into the monoclinic HfO₂(001) from the electrode's outer plane at interface 1", "bonds_angstrom": {"Hf147": 2.007, "Hf173": 2.074, "Hf142": 2.086}, "bond_angles_degrees": [109, 113, 138], "bader_charge": -1.33, "O 1s shift, eV": {"r²SCAN": -0.09, "LAK": -0.1, "PBEsol": -0.06}, "parts_of_PBEsol's_shift_eV": {"initial_state": -0.11, "final_state": 0.05}, "O 1s binding energy from the Fermi level, eV": {"r²SCAN": 531.5, "LAK": 531.51, "PBEsol": 531.5}, "its_gain_of_electrons_with_the_hole_in_r²SCAN": 0.0}], "with_the_defect": [{"place": "2.1 Å into the monoclinic HfO₂(001) from the electrode's outer plane at interface 1", "new_bonds_angstrom": {"C112–Hf142": 2.34, "O138–Hf142": 2.11, "Hf142–O154": 2.18}, "broken_bonds_angstrom": {"C111–Hf142": 3.74, "Hf142–O152": 3.6}, "atoms_with_a_hole": [{"atom": "Hf142", "which": "1.8 Å from the defect's centre", "place": "2.4 Å into the monoclinic HfO₂(001) from the electrode's outer plane at interface 1", "bonds_angstrom": {"O157": 2.024, "O138": 2.114, "O154": 2.177, "O163": 2.182, "C112": 2.336}, "bader_charge": 2.21, "Hf 4f binding energy from the Fermi level, less that of gaseous HfF₄ from the vacuum, eV": {"r²SCAN": -9.05, "LAK": -8.95, "PBEsol": -8.9}, "its_gain_of_electrons_with_the_hole_in_r²SCAN": 0.47, "change_eV": {"r²SCAN": -0.3, "LAK": -0.3, "PBEsol": -0.2}, "parts_of_PBEsol's_change_eV": {"initial_state": -0.17, "final_state": -0.03}}, {"atom": "Ta123", "which": "2.2 Å from the defect's centre", "place": "in the electrode's outer plane at interface 1", "bonds_angstrom": {"C89": 2.139, "C105": 2.204, "C111": 2.217, "C112": 2.251, "C120": 2.327}, "bader_charge": 1.71, "Ta 4f shift, eV": {"r²SCAN": -0.19, "LAK": -0.21, "PBEsol": -0.16}, "parts_of_PBEsol's_shift_eV": {"initial_state": -0.17, "final_state": 0.01}, "Ta 4f binding energy from the Fermi level, less that of gaseous TaF₅ from the vacuum, eV": {"r²SCAN": -12.17, "LAK": -12.05, "PBEsol": -11.76}, "change_eV": {"r²SCAN": -0.09, "LAK": -0.09, "PBEsol": -0.07}, "parts_of_PBEsol's_change_eV": {"initial_state": -0.12, "final_state": 0.05}}, {"atom": "O138", "which": "3.8 Å from the defect's centre", "place": "2.2 Å into the monoclinic HfO₂(001) from the electrode's outer plane at interface 1", "bonds_angstrom": {"Hf142": 2.114, "Hf144": 2.155, "Ta117": 2.227, "Hf148": 2.249}, "bader_charge": -1.38, "O 1s shift, eV": {"r²SCAN": -0.38, "LAK": -0.45, "PBEsol": -0.21}, "parts_of_PBEsol's_shift_eV": {"initial_state": 0.26, "final_state": -0.47}, "O 1s binding energy from the Fermi level, eV": {"r²SCAN": 531.22, "LAK": 531.16, "PBEsol": 531.35}, "its_gain_of_electrons_with_the_hole_in_r²SCAN": 0.0, "change_eV": {"r²SCAN": 0.62, "LAK": 0.6, "PBEsol": 0.67}, "parts_of_PBEsol's_change_eV": {"initial_state": 0.67, "final_state": 0.0}}, {"atom": "O152", "which": "2.3 Å from the defect's centre", "place": "3.4 Å into the monoclinic HfO₂(001) from the electrode's outer plane at interface 1", "bonds_angstrom": {"Hf147": 1.963, "Hf173": 1.98}, "bond_angles_degrees": [107], "bader_charge": -1.28, "O 1s shift, eV": {"r²SCAN": -0.82, "LAK": -0.81, "PBEsol": -0.73}, "parts_of_PBEsol's_shift_eV": {"initial_state": -0.61, "final_state": -0.12}, "O 1s binding energy from the Fermi level, eV": {"r²SCAN": 530.77, "LAK": 530.8, "PBEsol": 530.83}, "its_gain_of_electrons_with_the_hole_in_r²SCAN": 0.0, "change_eV": {"r²SCAN": -0.73, "LAK": -0.71, "PBEsol": -0.67}, "parts_of_PBEsol's_change_eV": {"initial_state": -0.5, "final_state": -0.17}}], "near_atoms_angstrom": {"Hf142": [0.13, 1.78, 0.32], "Ta123": [0.46, -0.21, -2.1], "Hf149": [-2.03, -0.73, 0.24], "O152": [0.89, -1.58, 1.36], "O163": [0.3, 0.84, 2.28], "O154": [-2.04, 1.55, 0.34], "C120": [-1.83, -0.63, -1.99], "C112": [-0.01, 1.99, -2.0], "O158": [-1.5, -2.67, 0.09], "C105": [0.87, -2.38, -2.0], "C111": [2.62, 0.24, -1.99], "O157": [1.9, 2.76, 0.33], "Ta124": [-2.32, 1.51, -2.15], "Hf173": [0.91, -1.15, 3.29], "O169": [-2.42, -0.9, 2.55], "Ta110": [-1.38, -2.77, -2.16], "O138": [-0.52, 3.78, 0.08]}, "PBEsol's initial-state changes of the near atoms' lines, with no hole, eV": {"Hf142 4f": -0.17, "Ta123 4f": -0.12, "Hf149 4f": 0.26, "O152 1s": -0.5, "O163 1s": 0.15, "O154 1s": 0.65, "C120 1s": 0.13, "C112 1s": 0.34, "O158 1s": 0.23, "C105 1s": 0.1, "C111 1s": -0.33, "O157 1s": -0.16, "Ta124 4f": 0.02, "Hf173 4f": -0.12, "O169 1s": 0.11, "Ta110 4f": 0.01, "O138 1s": 0.67}}], "agreement_of_the_functionals_on_the_changes": {"margin": 0.1, "all methods": {"on_each_atom's_sign": {"agree": 3, "disagree": 0, "too_close_to_tell": 1}, "on_each_pair's_order": {"agree": 6, "disagree": 0}}, "LAK against r²SCAN": {"on_each_atom's_sign": {"agree": 3, "disagree": 0, "too_close_to_tell": 1}, "on_each_pair's_order": {"agree": 6, "disagree": 0}, "mean_difference": 0.0, "mean_absolute_difference_as_percent_of_the_mean_size": 2.3, "mean_absolute_difference_in_changes_between_atoms_as_percent_of_their_mean_size": 2.8}, "PBEsol against r²SCAN": {"on_each_atom's_sign": {"agree": 3, "disagree": 0, "too_close_to_tell": 1}, "on_each_pair's_order": {"agree": 6, "disagree": 0}, "mean_difference": 0.0575, "mean_absolute_difference_as_percent_of_the_mean_size": 13.2, "mean_absolute_difference_in_changes_between_atoms_as_percent_of_their_mean_size": 5.9}}, "median minutes for one hole on 32 CPUs, with each functional starting from the last one's orbitals": {"PBEsol": 17.0, "r²SCAN": 9.2, "LAK": 10.6}, "run_times": ["single points of the ground state in VASP, in PBEsol, then r²SCAN, then LAK, 2 runs (309 to 310 atoms): 1,476 to 2,110 s each on 32 vCPUs (AMD EPYC, Intel Xeon).", "single points with a core hole in VASP, in PBEsol, then r²SCAN, then LAK, 15 runs (309 to 310 atoms): 1,354 to 10,384 s each on 32 vCPUs (AMD EPYC, Intel Xeon)."]}